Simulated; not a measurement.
{"material": "TiAl(101) on CaO(001) (rock salt structure)", "family": "metal films on oxides and halides", "design": {"metal": "TiAl(101)", "substrate": "CaO(001)"}, "interface": "TiAl(101) on CaO(001) (rock salt structure)", "metal_structure": "L1₀", "model": "A clean film on a clean face, at 0 K. It is strained to a common cell with at least six of its atoms to a layer, and never to a smaller one or a multiple of that, even where the two lattices match, so it usually meets the face at many different sites. The work of adhesion is the work to part them, or twice the metal's surface energy if that is less. The contact angle follows from it by the Young–Dupré equation.", "method": "r²SCAN+rVV10 with PAW at 450 eV, in the DFT code. The learned potential PET-MAD searched for the face's reconstruction and the film's placing, and DFT relaxed the lowest that it found, with the ceramic's lower half held and the film's outer layers rigid. There is no dipole correction. Each material's crystal and surface energy, and an insulator's band edges, were calculated once beforehand, and aren't among this design's timed runs.", "check_against_measurements": {"summary": "The work of adhesion was compared with published wetting, mostly read at second hand (Harding 1970, Ogino 1973, Li 1992, Gladkikh 2015, and others). Nearly all is of liquid drops, whose works were divided by 0.78, the median ratio of the liquids' measured tensions to the calculated surface energies. On 46 pairs, changes were 0.73 J/m² off, against 0.84 for predicting none, but changes of substrate alone were no better than predicting none, and Fe, Co and Ni on silica came out about 1 J/m² too low. So the least change is supported only for a change of metal. A single contact angle, fitted to all pairs, does better, at 0.60. Pairs that reacted in the laboratory were left out, though some are allowed here, such as Ti on MgO. The angle was not scored, and the height and the barrier are unchecked. Three pairs that were found later, on Y₂O₃ and BaTiO₃, were missed by 0.4 to 0.6 J/m², and leave those figures nearly as they are. Only 16 of the listed crystals were compared, so the rest are unchecked, as are films of Sb, Bi and compounds.", "properties": {"work of adhesion": {"bar": "missed, with an error in a change of 0.73 J/m² where at most 0.45 was allowed, and 73% of signs right where 80% were needed", "least_change_taken_as_resolved": "0.8 J/m²"}}, "failed": {"a work of adhesion's change between two substrates": "an error in a change of 0.68 J/m², against a bar of 0.45 and 0.60 for predicting no change"}}, "warnings": ["The film is perfectly ordered, and none of its elements is let gather at a face. Its contact angle is only formal."], "work_of_adhesion_J_per_m2": 1.06, "work_to_part_J_per_m2": 1.06, "work_to_part_before_sides_relax_J_per_m2": 2.46, "work_to_part_by_PET_MAD_J_per_m2": 0.77, "given_back_as_sides_relax_J_per_m2": {"film": 0.76, "ceramic": 0.64}, "contact_angle_degrees": 119, "metal_surface_energy_J_per_m2": 2.05, "ceramic_surface_energy_mean_of_both_faces_J_per_m2": 0.93, "first_layer_above_highest_ceramic_atom_angstrom": 2.43, "first_layer_to_nearest_ceramic_atom": {"Al–Ca": {"least_angstrom": 3.02, "mean_angstrom": 3.26, "film_atoms": 5, "film_atoms_near_the_least": 4, "near_means_within_angstrom": 0.35}, "Al–O": {"least_angstrom": 3.15, "mean_angstrom": 3.39, "film_atoms": 5, "film_atoms_near_the_least": 3, "near_means_within_angstrom": 0.35}, "Ti–Ca": {"least_angstrom": 3.07, "mean_angstrom": 3.18, "film_atoms": 5, "film_atoms_near_the_least": 5, "near_means_within_angstrom": 0.35}, "Ti–O": {"least_angstrom": 1.95, "mean_angstrom": 2.68, "film_atoms": 5, "film_atoms_near_the_least": 3, "near_means_within_angstrom": 0.35}}, "in_the_top_angstrom_of_a_cell_of_the_bare_face": "1 Ca and 1 O", "area_angstrom2": 68.5, "film_principal_strains": [0.012, -0.0215], "angle_as_laid_between_film_shortest_in_plane_bond_and_face_shortest_repeat_degrees": 14.0, "k_mesh": [4, 3, 1], "electron_barrier_with_HSE06_edges_eV": 1.46, "ceramic_HSE06_gap_on_its_mesh_eV": 5.31, "barrier_range_over_the_middle_atoms_eV": 0.92, "barrier_definition": "The bulk's HSE06 conduction edge, lined up on the electrostatic potential at the slab's middle atoms, less the slab's r²SCAN+rVV10 Fermi level. The range is the span of those atoms' line-ups. That span is between single sites of a thin, relaxed slab, and isn't the mean's error. In 173 test designs the innermost atoms alone moved the mean by at most about 0.25 eV.", "bulk_HSE06_and_r2SCAN_edges_seconds_on_16_CPUs": 8, "crystals": ["TiAl is indexed in P4/mmm, with a = 2.806 Å, c = 4.057 Å, as DFT relaxed it. It started from the Materials Project's entry mp-1953, which PET-MAD relaxed first."], "structure_relaxed_by_PET_MAD": {"cell_angstrom": [[3.38, 6.76, 0.0], [-6.76, 6.76, 0.0], [0.0, 0.0, 28.181]], "elements": ["Ca", "Ca", "Ca", "Ca", "Ca", "Ca", "O", "O", "O", "O", "O", "O", "Ca", "Ca", "Ca", "Ca", "Ca", "Ca", "O", "O", "O", "O", "O", "O", "Ca", "Ca", "Ca", "Ca", "Ca", "Ca", "O", "O", "O", "O", "O", "O", "Ca", "Ca", "Ca", "Ca", "Ca", "Ca", "O", "O", "O", "O", "O", "O", "Ti", "Ti", "Ti", "Ti", "Ti", "Al", "Al", "Al", "Al", "Al", "Ti", "Ti", "Ti", "Ti", "Ti", "Al", "Al", "Al", "Al", "Al", "Ti", "Ti", "Ti", "Ti", "Ti", "Al", "Al", "Al", "Al", "Al", "Ti", "Ti", "Ti", "Ti", "Ti", "Al", "Al", "Al", "Al", "Al"], "positions_angstrom": [[-1.69, 5.069, 5.5], [-1.69, 8.449, 5.5], [-1.69, 11.829, 5.5], [-5.07, 8.449, 5.5], [1.69, 5.069, 5.5], [1.69, 8.449, 5.5], [-3.38, 6.759, 5.522], [-3.38, 10.139, 5.522], [-3.38, 13.518, 5.522], [0.0, 3.379, 5.522], [0.0, 6.759, 5.522], [-0.0, 10.139, 5.522], [-3.38, 3.38, 7.859], [-3.38, 6.76, 7.859], [-3.38, 10.139, 7.859], [0.0, 0.0, 7.859], [0.0, 3.38, 7.859], [0.0, 6.76, 7.859], [-1.69, 5.07, 7.859], [-1.69, 8.45, 7.859], [-5.07, 5.07, 7.859], [-5.07, 8.45, 7.859], [1.69, 5.07, 7.859], [-1.69, 1.69, 7.859], [-1.699, 5.064, 10.258], [-1.707, 8.427, 10.237], [-5.069, 5.069, 10.22], [-5.05, 8.471, 10.232], [1.703, 5.074, 10.247], [-1.688, 1.691, 10.247], [-3.349, 6.725, 10.277], [-3.408, 10.177, 10.278], [-0.063, 0.026, 10.311], [-0.032, 3.424, 10.413], [0.037, 6.716, 10.416], [-3.318, 3.354, 10.316], [-3.551, 3.349, 12.688], [-3.468, 6.809, 12.756], [-3.288, 10.089, 12.759], [-6.584, 6.79, 12.684], [0.15, 3.337, 12.882], [-0.127, 6.803, 12.884], [-1.811, 4.926, 13.157], [-1.701, 8.39, 12.467], [-5.071, 5.074, 12.45], [-5.046, 8.511, 12.456], [1.824, 5.21, 13.196], [-1.682, 1.687, 13.204], [-1.263, 18.974, 15.102], [-5.02, 15.202, 15.131], [-5.445, 18.209, 15.064], [-6.39, 20.636, 15.974], [-7.09, 23.297, 15.983], [-3.079, 17.114, 15.886], [-3.682, 20.079, 15.886], [-4.363, 22.706, 15.715], [-8.417, 18.556, 15.589], [-2.375, 14.461, 15.707], [-4.261, 18.406, 18.038], [-4.926, 21.102, 18.128], [-5.612, 23.745, 18.121], [-2.885, 12.891, 17.979], [-3.553, 15.64, 18.069], [-1.568, 17.734, 18.047], [-2.16, 20.423, 17.973], [-6.222, 16.334, 17.925], [-6.95, 18.975, 18.009], [-7.658, 21.712, 18.111], [-2.701, 18.831, 20.373], [-3.377, 21.535, 20.373], [-7.433, 17.479, 20.373], [-8.109, 20.183, 20.373], [-2.025, 16.127, 20.373], [0.003, 18.155, 20.373], [-4.053, 14.099, 20.373], [-4.729, 16.803, 20.373], [-5.405, 19.507, 20.373], [-6.081, 22.211, 20.373], [-1.17, 19.268, 22.681], [-5.225, 15.213, 22.681], [-5.901, 17.917, 22.681], [-6.577, 20.62, 22.681], [-7.253, 23.324, 22.681], [-3.198, 17.241, 22.681], [-3.874, 19.944, 22.681], [-4.55, 22.648, 22.681], [-8.605, 18.592, 22.681], [-2.522, 14.537, 22.681]]}, "structure_relaxed_by_DFT": {"cell_angstrom": [[3.38, 6.76, 0.0], [-6.76, 6.76, 0.0], [0.0, 0.0, 28.181]], "elements": ["Ca", "Ca", "Ca", "Ca", "Ca", "Ca", "O", "O", "O", "O", "O", "O", "Ca", "Ca", "Ca", "Ca", "Ca", "Ca", "O", "O", "O", "O", "O", "O", "Ca", "Ca", "Ca", "Ca", "Ca", "Ca", "O", "O", "O", "O", "O", "O", "Ca", "Ca", "Ca", "Ca", "Ca", "Ca", "O", "O", "O", "O", "O", "O", "Ti", "Ti", "Ti", "Ti", "Ti", "Al", "Al", "Al", "Al", "Al", "Ti", "Ti", "Ti", "Ti", "Ti", "Al", "Al", "Al", "Al", "Al", "Ti", "Ti", "Ti", "Ti", "Ti", "Al", "Al", "Al", "Al", "Al", "Ti", "Ti", "Ti", "Ti", "Ti", "Al", "Al", "Al", "Al", "Al"], "positions_angstrom": [[-1.69, 5.069, 5.5], [-1.69, 8.449, 5.5], [-1.69, 11.829, 5.5], [-5.07, 8.449, 5.5], [1.69, 5.069, 5.5], [1.69, 8.449, 5.5], [-3.38, 6.759, 5.522], [-3.38, 10.139, 5.522], [-3.38, 13.518, 5.522], [0.0, 3.379, 5.522], [0.0, 6.759, 5.522], [0.0, 10.139, 5.522], [-3.38, 3.38, 7.859], [-3.38, 6.76, 7.859], [-3.38, 10.139, 7.859], [0.0, 0.0, 7.859], [0.0, 3.38, 7.859], [0.0, 6.76, 7.859], [-1.69, 5.07, 7.859], [-1.69, 8.45, 7.859], [-5.07, 5.07, 7.859], [-5.07, 8.45, 7.859], [1.69, 5.07, 7.859], [-1.69, 1.69, 7.859], [-1.708, 5.066, 10.273], [-1.714, 8.428, 10.226], [-5.069, 5.069, 10.214], [-5.047, 8.468, 10.224], [1.702, 5.071, 10.258], [-1.692, 1.69, 10.263], [-3.357, 6.728, 10.242], [-3.405, 10.171, 10.241], [-0.058, 0.022, 10.278], [-0.033, 3.421, 10.37], [0.031, 6.716, 10.374], [-3.329, 3.355, 10.283], [-3.564, 3.354, 12.654], [-3.466, 6.818, 12.755], [-3.302, 10.083, 12.739], [-6.587, 6.785, 12.641], [0.12, 3.338, 12.82], [-0.131, 6.796, 12.826], [-1.817, 4.922, 13.078], [-1.705, 8.394, 12.43], [-5.076, 5.073, 12.418], [-5.058, 8.505, 12.425], [1.817, 5.204, 13.11], [-1.686, 1.676, 13.118], [-1.303, 19.003, 15.03], [-5.035, 15.188, 15.064], [-5.459, 18.146, 15.014], [-6.411, 20.577, 15.924], [-7.104, 23.308, 15.916], [-3.091, 17.109, 15.836], [-3.728, 20.061, 15.831], [-4.439, 22.664, 15.669], [-8.45, 18.534, 15.567], [-2.343, 14.476, 15.669], [-4.26, 18.396, 18.004], [-4.926, 21.088, 18.098], [-5.62, 23.754, 18.096], [-2.868, 12.898, 17.946], [-3.539, 15.634, 18.03], [-1.565, 17.728, 17.995], [-2.174, 20.416, 17.909], [-6.228, 16.332, 17.869], [-6.944, 18.978, 17.981], [-7.638, 21.719, 18.055], [-2.685, 18.84, 20.316], [-3.361, 21.544, 20.316], [-7.417, 17.489, 20.316], [-8.093, 20.192, 20.316], [-2.009, 16.137, 20.316], [0.019, 18.164, 20.316], [-4.037, 14.109, 20.316], [-4.713, 16.812, 20.316], [-5.389, 19.516, 20.316], [-6.065, 22.22, 20.316], [-1.154, 19.278, 22.624], [-5.21, 15.222, 22.624], [-5.886, 17.926, 22.624], [-6.562, 20.63, 22.624], [-7.238, 23.334, 22.624], [-3.182, 17.25, 22.624], [-3.858, 19.954, 22.624], [-4.534, 22.658, 22.624], [-8.589, 18.602, 22.624], [-2.506, 14.546, 22.624]]}, "notes_on_the_results": {"warnings": ["The ceramic's top, from which the height is taken, is at its highest O, and 0.50 Å above the bare face's. Of the atoms in its outer 1 Å, 3 of 6 O have risen by 0.48 to 0.52 Å, 4 of 6 Ca have risen by 0.12 to 0.21 Å and 3 of 6 O have sunk by 0.17 to 0.18 Å. The rest have kept their heights within 0.1 Å."]}, "run_times": ["search of a film's placings with PET-MAD (88 atoms): 63 s on 16 vCPUs (Intel Xeon).", "r²SCAN+rVV10 relaxation of a slab, 5 runs (40 to 88 atoms): 142 to 1,235 s each on 16 vCPUs (AMD EPYC, Intel Xeon).", "r²SCAN+rVV10 levels of a slab (88 atoms): 41 s on 16 vCPUs (AMD EPYC)."]}